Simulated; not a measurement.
{"formula": "Ta6Nb5Sb", "space_group": "Immm", "property": "Mössbauer parameters", "of": {"nucleus": "121Sb"}, "method": {"name": "r²SCAN", "program": "dft", "known_error": "In our tests its isomer shifts missed 16 measured ones by 0.5 mm/s on average, and its quadrupole couplings missed 83 measured ones of various elements, three of them Sb's, by 10% in the median."}, "notes": ["The parameters are for atoms at rest. Velocities are for the γ ray of 37.13 keV. The coupling is eQVzz, for the ground level's tabulated quadrupole moment Q of −543 mb (Stone, IAEA, INDC(NDS)-0833, 2021).", "The isomer shift is against InSb, from the density at the nucleus by a straight line that is fitted to the measured shifts of 16 sites. In our tests that line put InSb itself at +0.47 mm/s, and not at zero. How well it ranks similar crystals hasn't been tested.", "Spin–orbit coupling is left out, which can move the gradients at and beside Ta and Sb. In our tests it moved some heavy elements' by next to nothing, and Bi's in Bi₂Se₃ by over half."], "values": {"sites": {"Sb": {"isomer_shift_mm_per_s": 2.83, "quadrupole_coupling_mm_per_s": -0.54, "Vzz_1e21_V_per_m2": 1.24, "asymmetry": 0.26, "Vzz_axis": "along b"}}}, "structure": {"cell": {"a": 4.675, "b": 9.385, "c": 9.979}, "sites": [["Ta", "4g", 0, 0.2536, 0], ["Ta", "8l", 0, 0.2542, 0.3308], ["Nb", "2b", 0, 0.5, 0.5], ["Nb", "4i", 0, 0, 0.1664], ["Nb", "4j", 0.5, 0, 0.3273], ["Sb", "2c", 0.5, 0.5, 0]], "relaxed_in": "r²SCAN", "starting_structure": "a calculated one from the Alexandria database"}, "ground_state": {"method": "r²SCAN", "program": "dft", "energy_above_hull_meV_per_atom": 103, "magnetic_order": "none"}, "notes_on_the_results": {"notes": ["By Löwdin's projections, Sb's valence shell holds 1.41 s and 3.52 p electrons, of which the p orbital along the axis of Vzz holds 1.17 electrons, and the two across it 1.17 each on average. These counts move charge from anions to cations, so they compare only between sites with like neighbours, and to about 0.03 electron. In our tests an imbalance of under 0.2 electron followed the gradient poorly. In a few test crystals an s electron was worth about −19 mm/s of shift, and a p electron +1."]}, "run_times": {"this_property": ["r²SCAN single point with electric field gradients, 2 runs (12 atoms): 11 s (432 k-points) and 17 s (1,029 k-points) on 16 vCPUs.", "r²SCAN single point (12 atoms, 432 k-points): 17 s on 16 vCPUs (Intel Xeon).", "Together these used 12 vCPU-minutes."]}}